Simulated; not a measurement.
{"formula": "Li2ThGeSe4", "space_group": "P2/m", "property": "relaxed structure and formation energy", "method": {"name": "r²SCAN", "program": "our DFT code", "known_error": "On compounds other than oxides and halides in our tests, it missed measured formation enthalpies by 0.06 eV per atom and volumes by 1.6% on average. Its competing phases and elements may have used any of our builds. Put on one zero, their energies agreed within 0.13 meV per atom in nine of ten, but about one magnetic run in fifty ended in another state."}, "notes": ["A learned potential took the relaxation's first steps, and DFT finished it. No distortion of lower symmetry was looked for, except any that an order of spins or orbitals brings, so the crystal may be unstable against one.", "The values with spin–orbit coupling rest on a further run, with no atom moved. All the others leave it out. In our tests on ThN and ThTe, the coupling raised the formation energy by 0.01 eV per atom in our DFT code, but by 0.06 and 0.03 in VASP.", "The hull is built from a list of measured and predicted phases of these elements, in the same method. Most of those were relaxed by a learned potential and then loosely by DFT, which in a few left the potential's cell as it was.", "In our tests the cohesive energies of Th to Cm missed by up to 1 eV per atom.", "A label such as Li1 counts that element's sites, in the structure's order.", "The formation energy is relative to bcc Li, fcc Th, diamond Ge and trigonal Se.", "Our list of phases has no other structure of this formula, so none was compared.", "Thorium has no stable isotope, so this crystal is radioactive.", "The gap in r²SCAN is typically 20 to 30% too narrow, by our tests."], "values": {"formation_energy_eV_per_atom": -1.305, "energy_above_hull_meV_per_atom": 76, "cohesive_energy_eV_per_atom": 4.19, "band_gap_eV": 1.34, "gap_is_direct": false, "least_direct_gap_eV": 1.61, "density_g_per_cm3": 5.55, "volume_Å3_per_atom": 23.72, "magnetic_order": "none", "formation_energy_with_spin_orbit_eV_per_atom": -1.304, "band_gap_with_spin_orbit_eV": 1.32, "least_direct_gap_with_spin_orbit_eV": 1.61, "dimensions_of_bonding": 3, "is_polar": false, "nearest_neighbours_Å": {"Li–Se": 2.82, "Ge–Se": 2.84, "Th–Se": 2.87}, "neighbours": {"Li1": "6 Se (2 at 2.85 and 4 at 2.91 Å) [LiSe₆ octahedron]", "Li2": "6 Se (2 at 2.82 and 4 at 2.86 Å) [LiSe₆ octahedron, angles 87 to 93°]", "Th": "6 Se (2 at 2.87 and 4 at 2.92 Å) [ThSe₆ octahedron]", "Ge": "6 Se (2 at 2.84 and 4 at 2.87 Å) [GeSe₆ octahedron]", "Se1": "1 Ge at 2.84 Å, 3 Li (1 at 2.85 and 2 at 2.86 Å) and 2 Th at 2.92 Å", "Se2": "3 Li (1 at 2.82 and 2 at 2.91 Å), 1 Th at 2.87 Å and 2 Ge at 2.87 Å"}, "shortest_distances_of_other_pairs_Å": {"Li–Th": 3.99, "Li–Ge": 3.99}, "lowest_mixture_of_other_formulas": [{"formula": "Li4GeSe4", "space_group": "P4_2/nmc", "share_of_atoms": 0.562, "formation_energy_eV_per_atom": -1.101, "structure_is_by_analogy": true}, {"formula": "ThSe2", "space_group": "P4/n", "share_of_atoms": 0.375, "formation_energy_eV_per_atom": -2.032, "structure_is_by_analogy": true}, {"formula": "Ge", "share_of_atoms": 0.062}], "energy_above_that_mixture_meV_per_atom": 76}, "structure": {"cell": {"a": 6.823, "b": 4.155, "c": 7.099, "beta": 109.51}, "sites": [["Li", "1a", 0, 0, 0], ["Li", "1f", 0, 0.5, 0.5], ["Th", "1e", 0.5, 0.5, 0], ["Ge", "1g", 0.5, 0, 0.5], ["Se", "2m", 0.2451, 0, 0.745], ["Se", "2n", 0.2513, 0.5, 0.2553]], "relaxed_in": "r²SCAN", "before_relaxation": {"source": "a calculated one from the Alexandria database", "space_group": "P2/m", "cell": {"a": 6.817, "b": 4.167, "c": 7.125, "beta": 109.57}, "sites": [["Li", "1a", 0, 0, 0], ["Li", "1f", 0, 0.5, 0.5], ["Th", "1e", 0.5, 0.5, 0], ["Ge", "1g", 0.5, 0, 0.5], ["Se", "2m", 0.2441, 0, 0.7452], ["Se", "2n", 0.2498, 0.5, 0.2542]]}}, "notes_on_the_results": {"notes": ["Through its 6 Se, Li1 shares edges with 6 Li, 4 Th and 2 Ge, and corners with 6 Ge. Through its 6 Se, Li2 shares edges with 6 Li, 2 Th and 4 Ge, and corners with 6 Th. Through its 6 Se, Th shares edges with 6 Li, 2 Th and 4 Ge, and corners with 6 Li. Through its 6 Se, Ge shares edges with 6 Li, 4 Th and 2 Ge, and corners with 6 Li.", "The ThSe₂ in the mixture lies 10 meV per atom below a measured form, which is in space group Pnma (COD 9009201).", "No moments survive from a start with parallel spins.", "The band gap is indirect, from the zone-boundary point k = (0, 0.5, 0) to Γ. The least direct gap lies at the zone-boundary point k = (0.5, 0, −0.5). Here k is in the reciprocal axes of the conventional cell."]}, "run_times": {"relaxation_and_ground_state": ["The learned potential PET-MAD, first guess at the structure, which DFT may not use (8 atoms): 11 s on 4 vCPUs (AMD EPYC).", "Our DFT code, r²SCAN single point, 3 runs (8 atoms): from 7 s (32 k-points) to 20 s (210 k-points) on 4 vCPUs (Intel Xeon), summing to 43 s.", "Our DFT code, r²SCAN relaxation (8 atoms, 54 k-points, 7 steps): 22 s on 4 vCPUs (Intel Xeon).", "Our DFT code, r²SCAN single point with band energies, 2 runs (8 atoms, 54 k-points): 18 s (bands at 50 k-points) and 33 s (bands at 121 k-points) on 4 vCPUs (Intel Xeon).", "Our DFT code, r²SCAN+SOC single point with band energies (8 atoms, 32 k-points, bands at 12 k-points): 6 s on 16 vCPUs (Intel Xeon).", "Together these used 10 vCPU-minutes."]}}